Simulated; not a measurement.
{"material": "amorphous Ti₀.₉Al₀.₁O₁.₁₉N₀.₅₁ on GaN", "family": "amorphous insulators on GaN and silicon carbide", "design": {"channel": "GaN", "host": "Ti", "guest": "Al", "share": 0.1, "nitrogen": 0.3}, "what": "one periodic stack of amorphous Ti₀.₉Al₀.₁O₁.₁₉N₀.₅₁ and GaN(0001), with two interfaces", "formula": "Al4Ga120Ti39H18N144O57", "method": "Quenched from the melt with the learned potential PET-MAD, and partly relaxed in r²SCAN with the channel's inner planes held. The barriers use this stack's line-up, HSE06 edges for the channel, and dielectric-dependent PBE0 edges for the vibrating glass. The channel is two mirrored halves, whose backs are capped with hydrogen and face each other across a gap.", "check_against_measurements": {"summary": "Barriers for holes were compared with 18 photoemission values from three groups, mostly of simple oxides on GaN. A change of insulator within one group's values was 0.63 eV off, against 1.03 eV for predicting no change, but among the metal oxides alone it was hardly better than predicting no change. Barriers for electrons failed the same check (1.6 eV off, no better than no change), and oxynitrides, the interface's own dipole and the other properties are unchecked.", "properties": {"barrier for holes": {"bar": "missed, with an error in a change of 0.63 eV, where 0.5 was allowed and predicting no change gives 1.03", "least_change_taken_as_resolved": "0.65 eV"}}, "failed": {"barrier for electrons": "an error in a change of 1.63 eV, against a bar of 0.50 and 1.60 for predicting no change"}}, "known_limit": "Against 12 measured cases on GaN and SiC, ten of this method's conduction edges were within about 0.8 eV, as often high as low. MgO's was about 3 eV too low, and that of an oxide of Al and Ti 1.5 eV too high. So a change in the barrier for electrons between insulators was no better than predicting none.", "caveats": ["By our own rule, a cell is partly crystallised if its cations' strongest Bragg peak is over half a perfect crystal's. Glassy ones have 0.15 to 0.4 of it, and some lie between.", "The hybrid's gaps of these glasses can miss those of real films by about 2 eV either way. Silica's is 9.9 eV against a measured 8.9 (Afanas'ev and Stesmans, 2000), and MgO's barriers on GaN are 2.3 eV for holes and 0.1 for electrons, against a measured 1.2 and 2.8 (Supardan and colleagues, 2019)."], "why_null": "On GaN, this method put the conduction edge about 3 eV too low for MgO, and 1.5 eV too high for an oxide of Al and Ti, so it gives no barrier for electrons for insulators like those.", "against_photoemission": "This very pair wasn't compared. In the check's TiO₂ on GaN, the insulator's conduction edge over the channel's valence edge is 0.53 eV above one group's measured value, and the barrier for holes is 0.34 eV above one group's measured value. Nitrogen moves the valence edge, and this design may miss by another amount.", "quench_ps": 13.8, "partly_crystallised": false, "strongest_bragg_peak_of_the_cations": 0.225, "barriers_ev": {"electrons": null, "holes": -0.349}, "r2scan_gap_at_one_k_point_ev": 1.813, "largest_force_left_ev_angstrom": 0.377, "structure_from_learned_potential": {"lattice_angstrom": [[9.567, 5.524, 0.0], [-9.567, 5.524, 0.0], [0.0, 0.0, 45.85]], "sites_fractional": [["Ga", 0.0025, 0.5064, 0.6121], ["Ga", 0.168, 0.8386, 0.6041], ["Ga", 0.0019, 0.009, 0.6101], ["Ga", 0.1746, 0.3435, 0.6138], ["Ga", 0.3405, 0.6777, 0.6119], ["Ga", 0.3357, 0.1724, 0.6111], ["Ga", 0.5021, 0.5033, 0.6097], ["Ga", 0.6707, 0.8339, 0.6138], ["Ga", 0.5049, 0.0067, 0.6135], ["Ga", 0.6664, 0.3373, 0.6109], ["Ga", 0.8316, 0.6701, 0.6102], ["Ga", 0.8354, 0.1761, 0.615], ["N", 0.1698, 0.6717, 0.5973], ["N", 0.336, 0.005, 0.5974], ["N", 0.17, 0.1759, 0.5981], ["N", 0.336, 0.509, 0.5978], ["N", 0.5072, 0.8409, 0.5989], ["N", 0.5004, 0.3363, 0.5964], ["N", 0.6674, 0.6708, 0.5962], ["N", 0.8315, 0.0067, 0.5992], ["N", 0.6694, 0.171, 0.5982], ["N", 0.8362, 0.5034, 0.5978], ["N", 0.0016, 0.8394, 0.5968], ["N", 0.0053, 0.34, 0.5996], ["Ga", 0.1671, 0.6654, 0.5543], ["Ga", 0.336, 0.0025, 0.5544], ["Ga", 0.1675, 0.1687, 0.5554], ["Ga", 0.3332, 0.5007, 0.5553], ["Ga", 0.5017, 0.8345, 0.556], ["Ga", 0.5005, 0.3339, 0.5546], ["Ga", 0.6663, 0.6676, 0.5546], ["Ga", 0.8315, 0.0009, 0.5561], ["Ga", 0.6677, 0.167, 0.5558], ["Ga", 0.8336, 0.4999, 0.5552], ["Ga", 0.9986, 0.8339, 0.5539], ["Ga", 0.0005, 0.3332, 0.5562], ["N", 0.0, 0.5, 0.5413], ["N", 0.1667, 0.8333, 0.5413], ["N", 0.0, 0.0, 0.5413], ["N", 0.1667, 0.3333, 0.5413], ["N", 0.3333, 0.6667, 0.5413], ["N", 0.3333, 0.1667, 0.5413], ["N", 0.5, 0.5, 0.5413], ["N", 0.6667, 0.8333, 0.5413], ["N", 0.5, 0.0, 0.5413], ["N", 0.6667, 0.3333, 0.5413], ["N", 0.8333, 0.6667, 0.5413], ["N", 0.8333, 0.1667, 0.5413], ["Ga", 0.0, 0.5, 0.4987], ["Ga", 0.1667, 0.8333, 0.4987], ["Ga", 0.0, 0.0, 0.4987], ["Ga", 0.1667, 0.3333, 0.4987], ["Ga", 0.3333, 0.6667, 0.4987], ["Ga", 0.3333, 0.1667, 0.4987], ["Ga", 0.5, 0.5, 0.4987], ["Ga", 0.6667, 0.8333, 0.4987], ["Ga", 0.5, 0.0, 0.4987], ["Ga", 0.6667, 0.3333, 0.4987], ["Ga", 0.8333, 0.6667, 0.4987], ["Ga", 0.8333, 0.1667, 0.4987], ["N", 0.1667, 0.6667, 0.4847], ["N", 0.3333, 1.0, 0.4847], ["N", 0.1667, 0.1667, 0.4847], ["N", 0.3333, 0.5, 0.4847], ["N", 0.5, 0.8333, 0.4847], ["N", 0.5, 0.3333, 0.4847], ["N", 0.6667, 0.6667, 0.4847], ["N", 0.8333, 1.0, 0.4847], ["N", 0.6667, 0.1667, 0.4847], ["N", 0.8333, 0.5, 0.4847], ["N", 0.0, 0.8333, 0.4847], ["N", 1.0, 0.3333, 0.4847], ["Ga", 0.1667, 0.6667, 0.442], ["Ga", 0.3333, 1.0, 0.442], ["Ga", 0.1667, 0.1667, 0.442], ["Ga", 0.3333, 0.5, 0.442], ["Ga", 0.5, 0.8333, 0.442], ["Ga", 0.5, 0.3333, 0.442], ["Ga", 0.6667, 0.6667, 0.442], ["Ga", 0.8333, 1.0, 0.442], ["Ga", 0.6667, 0.1667, 0.442], ["Ga", 0.8333, 0.5, 0.442], ["Ga", 0.0, 0.8333, 0.442], ["Ga", 1.0, 0.3333, 0.442], ["N", 0.0, 0.5, 0.4281], ["N", 0.1667, 0.8333, 0.4281], ["N", 0.0, 0.0, 0.4281], ["N", 0.1667, 0.3333, 0.4281], ["N", 0.3333, 0.6667, 0.4281], ["N", 0.3333, 0.1667, 0.4281], ["N", 0.5, 0.5, 0.4281], ["N", 0.6667, 0.8333, 0.4281], ["N", 0.5, 0.0, 0.4281], ["N", 0.6667, 0.3333, 0.4281], ["N", 0.8333, 0.6667, 0.4281], ["N", 0.8333, 0.1667, 0.4281], ["Ga", 0.0, 0.5, 0.3854], ["Ga", 0.1667, 0.8333, 0.3854], ["Ga", 0.0, 0.0, 0.3854], ["Ga", 0.1667, 0.3333, 0.3854], ["Ga", 0.3333, 0.6667, 0.3854], ["Ga", 0.3333, 0.1667, 0.3854], ["Ga", 0.5, 0.5, 0.3854], ["Ga", 0.6667, 0.8333, 0.3854], ["Ga", 0.5, 0.0, 0.3854], ["Ga", 0.6667, 0.3333, 0.3854], ["Ga", 0.8333, 0.6667, 0.3854], ["Ga", 0.8333, 0.1667, 0.3854], ["N", 0.1667, 0.6667, 0.3714], ["N", 0.3333, 1.0, 0.3714], ["N", 0.1667, 0.1667, 0.3714], ["N", 0.3333, 0.5, 0.3714], ["N", 0.5, 0.8333, 0.3714], ["N", 0.5, 0.3333, 0.3714], ["N", 0.6667, 0.6667, 0.3714], ["N", 0.8333, 1.0, 0.3714], ["N", 0.6667, 0.1667, 0.3714], ["N", 0.8333, 0.5, 0.3714], ["N", 0.0, 0.8333, 0.3714], ["N", 1.0, 0.3333, 0.3714], ["H", 0.3333, 1.0, 0.3492], ["H", 0.1667, 0.1667, 0.3492], ["H", 0.3333, 0.5, 0.3492], ["H", 0.5, 0.8333, 0.3492], ["H", 0.6667, 0.6667, 0.3492], ["H", 0.6667, 0.1667, 0.3492], ["H", 0.8333, 0.5, 0.3492], ["H", 0.0, 0.8333, 0.3492], ["H", 1.0, 0.3333, 0.3492], ["Ga", 0.9975, 0.5002, 0.0005], ["Ga", 0.1632, 0.8312, 0.0005], ["Ga", 0.997, 0.9997, 0.0005], ["Ga", 0.1656, 0.333, 0.9999], ["Ga", 0.3288, 0.6666, 0.9996], ["Ga", 0.3308, 0.1644, 0.0031], ["Ga", 0.4972, 0.4954, 0.0033], ["Ga", 0.6632, 0.826, 0.9991], ["Ga", 0.5008, 0.9974, 0.9998], ["Ga", 0.6627, 0.3272, 0.0008], ["Ga", 0.8253, 0.66, 0.9995], ["Ga", 0.8355, 0.1668, 0.9998], ["N", 0.1633, 0.6654, 0.0146], ["N", 0.333, 0.9963, 0.0137], ["N", 0.1622, 0.165, 0.0148], ["N", 0.3303, 0.5002, 0.0143], ["N", 0.4983, 0.8309, 0.0135], ["N", 0.4998, 0.3289, 0.0157], ["N", 0.6638, 0.6636, 0.0152], ["N", 0.8282, 0.9964, 0.0137], ["N", 0.6668, 0.1626, 0.0137], ["N", 0.8292, 0.4957, 0.0142], ["N", 0.9942, 0.8301, 0.0129], ["N", 0.0004, 0.3351, 0.0139], ["Ga", 0.1665, 0.6663, 0.0568], ["Ga", 0.3337, 0.999, 0.0567], ["Ga", 0.1656, 0.1667, 0.0571], ["Ga", 0.3324, 0.5003, 0.0568], ["Ga", 0.5001, 0.8329, 0.0563], ["Ga", 0.5007, 0.333, 0.0577], ["Ga", 0.667, 0.6671, 0.0571], ["Ga", 0.8323, 0.9994, 0.0564], ["Ga", 0.667, 0.166, 0.0566], ["Ga", 0.833, 0.4997, 0.0567], ["Ga", 0.999, 0.8328, 0.0562], ["Ga", 0.0003, 0.3338, 0.0566], ["N", 0.0, 0.5, 0.0706], ["N", 0.1667, 0.8333, 0.0706], ["N", 0.0, 0.0, 0.0706], ["N", 0.1667, 0.3333, 0.0706], ["N", 0.3333, 0.6667, 0.0706], ["N", 0.3333, 0.1667, 0.0706], ["N", 0.5, 0.5, 0.0706], ["N", 0.6667, 0.8333, 0.0706], ["N", 0.5, 0.0, 0.0706], ["N", 0.6667, 0.3333, 0.0706], ["N", 0.8333, 0.6667, 0.0706], ["N", 0.8333, 0.1667, 0.0706], ["Ga", 0.0, 0.5, 0.1133], ["Ga", 0.1667, 0.8333, 0.1133], ["Ga", 0.0, 0.0, 0.1133], ["Ga", 0.1667, 0.3333, 0.1133], ["Ga", 0.3333, 0.6667, 0.1133], ["Ga", 0.3333, 0.1667, 0.1133], ["Ga", 0.5, 0.5, 0.1133], ["Ga", 0.6667, 0.8333, 0.1133], ["Ga", 0.5, 0.0, 0.1133], ["Ga", 0.6667, 0.3333, 0.1133], ["Ga", 0.8333, 0.6667, 0.1133], ["Ga", 0.8333, 0.1667, 0.1133], ["N", 0.1667, 0.6667, 0.1273], ["N", 0.3333, 1.0, 0.1273], ["N", 0.1667, 0.1667, 0.1273], ["N", 0.3333, 0.5, 0.1273], ["N", 0.5, 0.8333, 0.1273], ["N", 0.5, 0.3333, 0.1273], ["N", 0.6667, 0.6667, 0.1273], ["N", 0.8333, 1.0, 0.1273], ["N", 0.6667, 0.1667, 0.1273], ["N", 0.8333, 0.5, 0.1273], ["N", 0.0, 0.8333, 0.1273], ["N", 1.0, 0.3333, 0.1273], ["Ga", 0.1667, 0.6667, 0.1699], ["Ga", 0.3333, 1.0, 0.1699], ["Ga", 0.1667, 0.1667, 0.1699], ["Ga", 0.3333, 0.5, 0.1699], ["Ga", 0.5, 0.8333, 0.1699], ["Ga", 0.5, 0.3333, 0.1699], ["Ga", 0.6667, 0.6667, 0.1699], ["Ga", 0.8333, 1.0, 0.1699], ["Ga", 0.6667, 0.1667, 0.1699], ["Ga", 0.8333, 0.5, 0.1699], ["Ga", 0.0, 0.8333, 0.1699], ["Ga", 1.0, 0.3333, 0.1699], ["N", 0.0, 0.5, 0.1839], ["N", 0.1667, 0.8333, 0.1839], ["N", 0.0, 0.0, 0.1839], ["N", 0.1667, 0.3333, 0.1839], ["N", 0.3333, 0.6667, 0.1839], ["N", 0.3333, 0.1667, 0.1839], ["N", 0.5, 0.5, 0.1839], ["N", 0.6667, 0.8333, 0.1839], ["N", 0.5, 0.0, 0.1839], ["N", 0.6667, 0.3333, 0.1839], ["N", 0.8333, 0.6667, 0.1839], ["N", 0.8333, 0.1667, 0.1839], ["Ga", 0.0, 0.5, 0.2266], ["Ga", 0.1667, 0.8333, 0.2266], ["Ga", 0.0, 0.0, 0.2266], ["Ga", 0.1667, 0.3333, 0.2266], ["Ga", 0.3333, 0.6667, 0.2266], ["Ga", 0.3333, 0.1667, 0.2266], ["Ga", 0.5, 0.5, 0.2266], ["Ga", 0.6667, 0.8333, 0.2266], ["Ga", 0.5, 0.0, 0.2266], ["Ga", 0.6667, 0.3333, 0.2266], ["Ga", 0.8333, 0.6667, 0.2266], ["Ga", 0.8333, 0.1667, 0.2266], ["N", 0.1667, 0.6667, 0.2405], ["N", 0.3333, 1.0, 0.2405], ["N", 0.1667, 0.1667, 0.2405], ["N", 0.3333, 0.5, 0.2405], ["N", 0.5, 0.8333, 0.2405], ["N", 0.5, 0.3333, 0.2405], ["N", 0.6667, 0.6667, 0.2405], ["N", 0.8333, 1.0, 0.2405], ["N", 0.6667, 0.1667, 0.2405], ["N", 0.8333, 0.5, 0.2405], ["N", 0.0, 0.8333, 0.2405], ["N", 1.0, 0.3333, 0.2405], ["H", 0.3333, 1.0, 0.2628], ["H", 0.1667, 0.1667, 0.2628], ["H", 0.3333, 0.5, 0.2628], ["H", 0.5, 0.8333, 0.2628], ["H", 0.6667, 0.6667, 0.2628], ["H", 0.6667, 0.1667, 0.2628], ["H", 0.8333, 0.5, 0.2628], ["H", 0.0, 0.8333, 0.2628], ["H", 1.0, 0.3333, 0.2628], ["O", 0.8331, 0.8306, 0.8568], ["Ti", 0.9009, 0.8648, 0.6728], ["O", 0.9814, 0.0116, 0.9596], ["N", 0.4837, 0.0108, 0.6539], ["O", 0.5231, 0.9984, 0.9578], ["Ti", 0.0554, 0.4583, 0.877], ["Ti", 0.4567, 0.7119, 0.7351], ["O", 0.023, 0.7848, 0.8551], ["N", 0.5237, 0.3487, 0.8174], ["N", 0.1756, 0.3349, 0.9573], ["Ti", 0.1233, 0.68, 0.9364], ["Ti", 0.3809, 0.1864, 0.8403], ["Ti", 0.8305, 0.8743, 0.9349], ["O", 0.4778, 0.1166, 0.7764], ["N", 0.7541, 0.5412, 0.8485], ["Ti", 0.5224, 0.9786, 0.7692], ["Ti", 0.405, 0.8642, 0.6788], ["O", 0.2132, 0.3826, 0.6543], ["Ti", 0.1803, 0.2612, 0.8772], ["O", 0.2564, 0.3536, 0.716], ["Ti", 0.8024, 0.4861, 0.9404], ["N", 0.0319, 0.7994, 0.6882], ["N", 0.1876, 0.1727, 0.9127], ["N", 0.0023, 0.6422, 0.7532], ["O", 0.3777, 0.2766, 0.7607], ["O", 0.7564, 0.6118, 0.7], ["O", 0.3426, 0.18, 0.6509], ["O", 0.447, 0.5654, 0.7584], ["N", 0.636, 0.8196, 0.7508], ["O", 0.5813, 0.9649, 0.8058], ["Ti", 0.8068, 0.1535, 0.8877], ["O", 0.2193, 0.8235, 0.9052], ["O", 0.9944, 0.0092, 0.6495], ["O", 0.0094, 0.272, 0.9], ["N", 0.823, 0.0029, 0.9112], ["N", 0.7333, 0.7243, 0.9068], ["O", 0.479, 0.4636, 0.9637], ["Ti", 0.0856, 0.9827, 0.8394], ["O", 0.8309, 0.9072, 0.7038], ["Ti", 0.6469, 0.6612, 0.7683], ["Ti", 0.3899, 0.6024, 0.8853], ["N", 0.2301, 0.0992, 0.8138], ["N", 0.0773, 0.166, 0.7634], ["O", 0.6686, 0.3044, 0.96], ["Ti", 0.7201, 0.3576, 0.8367], ["O", 0.8829, 0.1923, 0.9602], ["Ti", 0.7171, 0.9647, 0.7227], ["O", 0.1674, 0.5501, 0.9116], ["O", 0.8845, 0.1627, 0.7157], ["O", 0.3297, 0.6987, 0.6522], ["Ti", 0.2077, 0.1258, 0.7721], ["Ti", 0.5486, 0.996, 0.8416], ["O", 0.5051, 0.597, 0.705], ["Ti", 0.6896, 0.8439, 0.8802], ["Ti", 0.0706, 0.273, 0.7341], ["Ti", 0.4455, 0.4165, 0.7301], ["O", 0.9445, 0.6017, 0.9105], ["O", 0.3835, 0.8079, 0.7546], ["Ti", 0.5006, 0.8213, 0.942], ["N", 0.6326, 0.4699, 0.7533], ["Al", 0.9995, 0.7944, 0.7686], ["O", 0.1655, 0.0964, 0.6983], ["N", 0.6489, 0.7971, 0.9574], ["Ti", 0.5251, 0.1988, 0.6743], ["Ti", 0.9173, 0.6152, 0.6757], ["O", 0.8672, 0.3351, 0.8622], ["Ti", 0.3203, 0.3017, 0.941], ["Ti", 0.2042, 0.8074, 0.8657], ["Ti", 0.8448, 0.2755, 0.691], ["Ti", 0.2329, 0.0205, 0.908], ["Ti", 0.2903, 0.2658, 0.6805], ["N", 0.7785, 0.6178, 0.959], ["O", 0.4144, 0.1136, 0.9169], ["O", 0.6565, 0.1994, 0.6984], ["Ti", 0.5637, 0.3082, 0.7799], ["N", 0.6994, 0.0055, 0.8617], ["O", 0.2078, 0.4428, 0.8645], ["O", 0.3347, 0.9588, 0.7013], ["N", 0.3173, 0.6779, 0.9577], ["O", 0.5337, 0.641, 0.8604], ["O", 0.0552, 0.3951, 0.697], ["Al", 0.5683, 0.1538, 0.9366], ["N", 0.4991, 0.7832, 0.9023], ["O", 0.9829, 0.8382, 0.8051], ["O", 0.504, 0.4982, 0.6496], ["O", 0.1508, 0.8168, 0.9602], ["O", 0.8311, 0.7374, 0.7536], ["O", 0.3582, 0.3134, 0.8614], ["O", 0.0562, 0.122, 0.8546], ["O", 0.6486, 0.4518, 0.9169], ["O", 0.6954, 0.1812, 0.9104], ["O", 0.5445, 0.868, 0.7024], ["O", 0.0051, 0.8762, 0.9115], ["Ti", 0.179, 0.5229, 0.6723], ["O", 0.1406, 0.9459, 0.752], ["Ti", 0.6232, 0.6288, 0.6733], ["O", 0.3263, 0.1735, 0.9636], ["Ti", 0.0665, 0.5481, 0.7301], ["N", 0.2407, 0.0164, 0.8665], ["O", 0.6476, 0.3291, 0.6505], ["O", 0.3694, 0.8551, 0.8489], ["O", 0.6789, 0.7997, 0.654], ["N", 0.8239, 0.6752, 0.6505], ["Ti", 0.8112, 0.5644, 0.7346], ["Al", 0.8438, 0.7212, 0.8286], ["Al", 0.258, 0.5102, 0.939], ["O", 0.2433, 0.6478, 0.7052], ["O", 0.7424, 0.3475, 0.7992], ["O", 0.033, 0.5463, 0.6527], ["O", 0.5552, 0.169, 0.8471], ["N", 0.3877, 0.4881, 0.915], ["N", 0.674, 0.6615, 0.8079], ["Ti", 0.6088, 0.5748, 0.9342], ["O", 0.0746, 0.4195, 0.7533], ["N", 0.4566, 0.3095, 0.699], ["Ti", 0.0002, 0.173, 0.9373], ["O", 0.6708, 0.0724, 0.7473], ["Ti", 0.5817, 0.5259, 0.8359], ["Ti", 0.8941, 0.7282, 0.8897], ["Ti", 0.1696, 0.9442, 0.7105], ["O", 0.1133, 0.616, 0.8578], ["N", 0.8876, 0.475, 0.7079], ["O", 0.8474, 0.2202, 0.6542], ["O", 0.9877, 0.5226, 0.9597]]}, "structure_after_r2scan": {"lattice_angstrom": [[9.567, 5.524, 0.0], [-9.567, 5.524, 0.0], [0.0, 0.0, 45.85]], "sites_fractional": [["Ga", 0.0023, 0.5012, 0.6114], ["Ga", 0.1692, 0.8364, 0.6046], ["Ga", 0.0048, 0.0058, 0.6122], ["Ga", 0.1741, 0.3416, 0.6116], ["Ga", 0.3403, 0.6737, 0.6118], ["Ga", 0.3361, 0.1701, 0.612], ["Ga", 0.5058, 0.5029, 0.6109], ["Ga", 0.6657, 0.8296, 0.6132], ["Ga", 0.5046, 0.004, 0.6135], ["Ga", 0.6688, 0.3367, 0.6121], ["Ga", 0.8342, 0.6724, 0.6119], ["Ga", 0.836, 0.1708, 0.6141], ["N", 0.1694, 0.6684, 0.5974], ["N", 0.3368, 0.0034, 0.5976], ["N", 0.171, 0.1731, 0.5982], ["N", 0.3407, 0.5084, 0.5975], ["N", 0.504, 0.8389, 0.5981], ["N", 0.5021, 0.3337, 0.5973], ["N", 0.6703, 0.6694, 0.5963], ["N", 0.8341, 0.0016, 0.5999], ["N", 0.6704, 0.17, 0.5984], ["N", 0.8369, 0.5041, 0.5985], ["N", 0.003, 0.838, 0.597], ["N", 0.0035, 0.3357, 0.5982], ["Ga", 0.1671, 0.6652, 0.5545], ["Ga", 0.3361, 0.0025, 0.5548], ["Ga", 0.1675, 0.1678, 0.5556], ["Ga", 0.3348, 0.5012, 0.5553], ["Ga", 0.5011, 0.8345, 0.5558], ["Ga", 0.5007, 0.3337, 0.5553], ["Ga", 0.6669, 0.6673, 0.5549], ["Ga", 0.8326, 0.0001, 0.5565], ["Ga", 0.6675, 0.1671, 0.556], ["Ga", 0.8333, 0.5004, 0.5557], ["Ga", 0.9984, 0.8337, 0.5545], ["Ga", 1.0, 0.3328, 0.5557], ["N", 0.0, 0.5, 0.5413], ["N", 0.1667, 0.8333, 0.5413], ["N", 0.0, 0.0, 0.5413], ["N", 0.1667, 0.3333, 0.5413], ["N", 0.3333, 0.6667, 0.5413], ["N", 0.3333, 0.1667, 0.5413], ["N", 0.5, 0.5, 0.5413], ["N", 0.6667, 0.8333, 0.5413], ["N", 0.5, 0.0, 0.5413], ["N", 0.6667, 0.3333, 0.5413], ["N", 0.8333, 0.6667, 0.5413], ["N", 0.8333, 0.1667, 0.5413], ["Ga", 0.0, 0.5, 0.4987], ["Ga", 0.1667, 0.8333, 0.4987], ["Ga", 0.0, 0.0, 0.4987], ["Ga", 0.1667, 0.3333, 0.4987], ["Ga", 0.3333, 0.6667, 0.4987], ["Ga", 0.3333, 0.1667, 0.4987], ["Ga", 0.5, 0.5, 0.4987], ["Ga", 0.6667, 0.8333, 0.4987], ["Ga", 0.5, 0.0, 0.4987], ["Ga", 0.6667, 0.3333, 0.4987], ["Ga", 0.8333, 0.6667, 0.4987], ["Ga", 0.8333, 0.1667, 0.4987], ["N", 0.1667, 0.6667, 0.4847], ["N", 0.3333, 1.0, 0.4847], ["N", 0.1667, 0.1667, 0.4847], ["N", 0.3333, 0.5, 0.4847], ["N", 0.5, 0.8333, 0.4847], ["N", 0.5, 0.3333, 0.4847], ["N", 0.6667, 0.6667, 0.4847], ["N", 0.8333, 1.0, 0.4847], ["N", 0.6667, 0.1667, 0.4847], ["N", 0.8333, 0.5, 0.4847], ["N", 0.0, 0.8333, 0.4847], ["N", 1.0, 0.3333, 0.4847], ["Ga", 0.1667, 0.6667, 0.442], ["Ga", 0.3333, 1.0, 0.442], ["Ga", 0.1667, 0.1667, 0.442], ["Ga", 0.3333, 0.5, 0.442], ["Ga", 0.5, 0.8333, 0.442], ["Ga", 0.5, 0.3333, 0.442], ["Ga", 0.6667, 0.6667, 0.442], ["Ga", 0.8333, 1.0, 0.442], ["Ga", 0.6667, 0.1667, 0.442], ["Ga", 0.8333, 0.5, 0.442], ["Ga", 0.0, 0.8333, 0.442], ["Ga", 1.0, 0.3333, 0.442], ["N", 0.0, 0.5, 0.4281], ["N", 0.1667, 0.8333, 0.4281], ["N", 0.0, 0.0, 0.4281], ["N", 0.1667, 0.3333, 0.4281], ["N", 0.3333, 0.6667, 0.4281], ["N", 0.3333, 0.1667, 0.4281], ["N", 0.5, 0.5, 0.4281], ["N", 0.6667, 0.8333, 0.4281], ["N", 0.5, 0.0, 0.4281], ["N", 0.6667, 0.3333, 0.4281], ["N", 0.8333, 0.6667, 0.4281], ["N", 0.8333, 0.1667, 0.4281], ["Ga", 0.0, 0.5, 0.3854], ["Ga", 0.1667, 0.8333, 0.3854], ["Ga", 0.0, 0.0, 0.3854], ["Ga", 0.1667, 0.3333, 0.3854], ["Ga", 0.3333, 0.6667, 0.3854], ["Ga", 0.3333, 0.1667, 0.3854], ["Ga", 0.5, 0.5, 0.3854], ["Ga", 0.6667, 0.8333, 0.3854], ["Ga", 0.5, 0.0, 0.3854], ["Ga", 0.6667, 0.3333, 0.3854], ["Ga", 0.8333, 0.6667, 0.3854], ["Ga", 0.8333, 0.1667, 0.3854], ["N", 0.1667, 0.6667, 0.3714], ["N", 0.3333, 1.0, 0.3714], ["N", 0.1667, 0.1667, 0.3714], ["N", 0.3333, 0.5, 0.3714], ["N", 0.5, 0.8333, 0.3714], ["N", 0.5, 0.3333, 0.3714], ["N", 0.6667, 0.6667, 0.3714], ["N", 0.8333, 1.0, 0.3714], ["N", 0.6667, 0.1667, 0.3714], ["N", 0.8333, 0.5, 0.3714], ["N", 0.0, 0.8333, 0.3714], ["N", 1.0, 0.3333, 0.3714], ["H", 0.3333, 1.0, 0.3492], ["H", 0.1667, 0.1667, 0.3492], ["H", 0.3333, 0.5, 0.3492], ["H", 0.5, 0.8333, 0.3492], ["H", 0.6667, 0.6667, 0.3492], ["H", 0.6667, 0.1667, 0.3492], ["H", 0.8333, 0.5, 0.3492], ["H", 0.0, 0.8333, 0.3492], ["H", 1.0, 0.3333, 0.3492], ["Ga", 0.9957, 0.4979, 0.0006], ["Ga", 0.1618, 0.8294, 0.0003], ["Ga", 0.9948, 0.998, 0.0002], ["Ga", 0.1639, 0.3306, 0.9995], ["Ga", 0.326, 0.6631, 0.9993], ["Ga", 0.3299, 0.1634, 0.0026], ["Ga", 0.4949, 0.494, 0.0029], ["Ga", 0.6613, 0.8237, 0.9987], ["Ga", 0.4991, 0.995, 0.9996], ["Ga", 0.6609, 0.3244, 0.0008], ["Ga", 0.8237, 0.6573, 0.9998], ["Ga", 0.8335, 0.1653, 0.9999], ["N", 0.1615, 0.6638, 0.0146], ["N", 0.3317, 0.9949, 0.0135], ["N", 0.1611, 0.1629, 0.0146], ["N", 0.3281, 0.4978, 0.0144], ["N", 0.4962, 0.8283, 0.0134], ["N", 0.4988, 0.3285, 0.0155], ["N", 0.6621, 0.6616, 0.0151], ["N", 0.8264, 0.9946, 0.0136], ["N", 0.6648, 0.1602, 0.014], ["N", 0.8275, 0.493, 0.0144], ["N", 0.9931, 0.8288, 0.0129], ["N", 0.9991, 0.3331, 0.014], ["Ga", 0.1663, 0.6661, 0.0567], ["Ga", 0.3335, 0.9989, 0.0565], ["Ga", 0.1655, 0.1666, 0.0568], ["Ga", 0.3321, 0.5, 0.0567], ["Ga", 0.4998, 0.8325, 0.0561], ["Ga", 0.5007, 0.3331, 0.0574], ["Ga", 0.6666, 0.6668, 0.057], ["Ga", 0.8319, 0.9991, 0.0562], ["Ga", 0.6667, 0.1657, 0.0565], ["Ga", 0.8327, 0.4993, 0.0567], ["Ga", 0.9988, 0.8327, 0.0561], ["Ga", 0.0003, 0.3337, 0.0565], ["N", 0.0, 0.5, 0.0706], ["N", 0.1667, 0.8333, 0.0706], ["N", 0.0, 0.0, 0.0706], ["N", 0.1667, 0.3333, 0.0706], ["N", 0.3333, 0.6667, 0.0706], ["N", 0.3333, 0.1667, 0.0706], ["N", 0.5, 0.5, 0.0706], ["N", 0.6667, 0.8333, 0.0706], ["N", 0.5, 0.0, 0.0706], ["N", 0.6667, 0.3333, 0.0706], ["N", 0.8333, 0.6667, 0.0706], ["N", 0.8333, 0.1667, 0.0706], ["Ga", 0.0, 0.5, 0.1133], ["Ga", 0.1667, 0.8333, 0.1133], ["Ga", 0.0, 0.0, 0.1133], ["Ga", 0.1667, 0.3333, 0.1133], ["Ga", 0.3333, 0.6667, 0.1133], ["Ga", 0.3333, 0.1667, 0.1133], ["Ga", 0.5, 0.5, 0.1133], ["Ga", 0.6667, 0.8333, 0.1133], ["Ga", 0.5, 0.0, 0.1133], ["Ga", 0.6667, 0.3333, 0.1133], ["Ga", 0.8333, 0.6667, 0.1133], ["Ga", 0.8333, 0.1667, 0.1133], ["N", 0.1667, 0.6667, 0.1273], ["N", 0.3333, 1.0, 0.1273], ["N", 0.1667, 0.1667, 0.1273], ["N", 0.3333, 0.5, 0.1273], ["N", 0.5, 0.8333, 0.1273], ["N", 0.5, 0.3333, 0.1273], ["N", 0.6667, 0.6667, 0.1273], ["N", 0.8333, 1.0, 0.1273], ["N", 0.6667, 0.1667, 0.1273], ["N", 0.8333, 0.5, 0.1273], ["N", 0.0, 0.8333, 0.1273], ["N", 1.0, 0.3333, 0.1273], ["Ga", 0.1667, 0.6667, 0.1699], ["Ga", 0.3333, 1.0, 0.1699], ["Ga", 0.1667, 0.1667, 0.1699], ["Ga", 0.3333, 0.5, 0.1699], ["Ga", 0.5, 0.8333, 0.1699], ["Ga", 0.5, 0.3333, 0.1699], ["Ga", 0.6667, 0.6667, 0.1699], ["Ga", 0.8333, 1.0, 0.1699], ["Ga", 0.6667, 0.1667, 0.1699], ["Ga", 0.8333, 0.5, 0.1699], ["Ga", 0.0, 0.8333, 0.1699], ["Ga", 1.0, 0.3333, 0.1699], ["N", 0.0, 0.5, 0.1839], ["N", 0.1667, 0.8333, 0.1839], ["N", 0.0, 0.0, 0.1839], ["N", 0.1667, 0.3333, 0.1839], ["N", 0.3333, 0.6667, 0.1839], ["N", 0.3333, 0.1667, 0.1839], ["N", 0.5, 0.5, 0.1839], ["N", 0.6667, 0.8333, 0.1839], ["N", 0.5, 0.0, 0.1839], ["N", 0.6667, 0.3333, 0.1839], ["N", 0.8333, 0.6667, 0.1839], ["N", 0.8333, 0.1667, 0.1839], ["Ga", 0.0, 0.5, 0.2266], ["Ga", 0.1667, 0.8333, 0.2266], ["Ga", 0.0, 0.0, 0.2266], ["Ga", 0.1667, 0.3333, 0.2266], ["Ga", 0.3333, 0.6667, 0.2266], ["Ga", 0.3333, 0.1667, 0.2266], ["Ga", 0.5, 0.5, 0.2266], ["Ga", 0.6667, 0.8333, 0.2266], ["Ga", 0.5, 0.0, 0.2266], ["Ga", 0.6667, 0.3333, 0.2266], ["Ga", 0.8333, 0.6667, 0.2266], ["Ga", 0.8333, 0.1667, 0.2266], ["N", 0.1667, 0.6667, 0.2405], ["N", 0.3333, 1.0, 0.2405], ["N", 0.1667, 0.1667, 0.2405], ["N", 0.3333, 0.5, 0.2405], ["N", 0.5, 0.8333, 0.2405], ["N", 0.5, 0.3333, 0.2405], ["N", 0.6667, 0.6667, 0.2405], ["N", 0.8333, 1.0, 0.2405], ["N", 0.6667, 0.1667, 0.2405], ["N", 0.8333, 0.5, 0.2405], ["N", 0.0, 0.8333, 0.2405], ["N", 1.0, 0.3333, 0.2405], ["H", 0.3333, 1.0, 0.2628], ["H", 0.1667, 0.1667, 0.2628], ["H", 0.3333, 0.5, 0.2628], ["H", 0.5, 0.8333, 0.2628], ["H", 0.6667, 0.6667, 0.2628], ["H", 0.6667, 0.1667, 0.2628], ["H", 0.8333, 0.5, 0.2628], ["H", 0.0, 0.8333, 0.2628], ["H", 1.0, 0.3333, 0.2628], ["O", 0.8197, 0.8122, 0.8567], ["Ti", 0.9588, 0.8622, 0.6773], ["O", 0.9765, 0.0096, 0.9597], ["N", 0.4939, 0.007, 0.6544], ["O", 0.5191, 0.9917, 0.958], ["Ti", 0.0472, 0.4451, 0.8763], ["Ti", 0.4521, 0.6791, 0.7344], ["O", 0.0141, 0.7728, 0.857], ["N", 0.5195, 0.3292, 0.8178], ["N", 0.1703, 0.3282, 0.9573], ["Ti", 0.1202, 0.6713, 0.9367], ["Ti", 0.3766, 0.172, 0.8409], ["Ti", 0.8296, 0.8739, 0.9341], ["O", 0.4848, 0.1016, 0.773], ["N", 0.7441, 0.5227, 0.849], ["Ti", 0.5276, 0.9609, 0.7681], ["Ti", 0.4226, 0.849, 0.6769], ["O", 0.2085, 0.3883, 0.6505], ["Ti", 0.1735, 0.2485, 0.8768], ["O", 0.2411, 0.2897, 0.713], ["Ti", 0.797, 0.4776, 0.9406], ["N", 0.028, 0.732, 0.6902], ["N", 0.1816, 0.1625, 0.9126], ["N", 0.0456, 0.659, 0.7473], ["O", 0.3771, 0.2648, 0.7627], ["O", 0.7384, 0.561, 0.6983], ["O", 0.3495, 0.164, 0.6517], ["O", 0.4414, 0.5345, 0.7577], ["N", 0.6432, 0.7819, 0.7488], ["O", 0.5769, 0.9464, 0.8055], ["Ti", 0.7978, 0.142, 0.8873], ["O", 0.2121, 0.8117, 0.9054], ["O", 0.0345, 0.0054, 0.6511], ["O", 0.0034, 0.2632, 0.9], ["N", 0.822, 0.0021, 0.9115], ["N", 0.7278, 0.7187, 0.9071], ["O", 0.4692, 0.4676, 0.9634], ["Ti", 0.0798, 0.9681, 0.8396], ["O", 0.8149, 0.8502, 0.6983], ["Ti", 0.6419, 0.6271, 0.7679], ["Ti", 0.3787, 0.5865, 0.8846], ["N", 0.2279, 0.0798, 0.8144], ["N", 0.0698, 0.1332, 0.763], ["O", 0.6643, 0.2968, 0.9602], ["Ti", 0.712, 0.3409, 0.8364], ["O", 0.8759, 0.19, 0.9605], ["Ti", 0.7208, 0.9273, 0.7222], ["O", 0.1612, 0.5409, 0.9112], ["O", 0.8905, 0.1244, 0.7134], ["O", 0.3192, 0.6894, 0.6521], ["Ti", 0.2102, 0.1066, 0.7726], ["Ti", 0.5401, 0.9781, 0.8411], ["O", 0.501, 0.559, 0.7051], ["Ti", 0.6752, 0.8212, 0.8791], ["Ti", 0.0655, 0.2405, 0.7338], ["Ti", 0.4462, 0.3885, 0.7278], ["O", 0.9376, 0.5931, 0.9112], ["O", 0.3944, 0.7865, 0.755], ["Ti", 0.4958, 0.8133, 0.9417], ["N", 0.6286, 0.4406, 0.7507], ["Al", 0.0049, 0.7726, 0.7708], ["O", 0.1391, 0.9938, 0.7022], ["N", 0.6438, 0.7893, 0.9571], ["Ti", 0.5452, 0.192, 0.6741], ["Ti", 0.8912, 0.5686, 0.674], ["O", 0.8594, 0.3199, 0.8619], ["Ti", 0.314, 0.2949, 0.94], ["Ti", 0.1988, 0.7949, 0.866], ["Ti", 0.8522, 0.2464, 0.6905], ["Ti", 0.2272, 0.0101, 0.9083], ["Ti", 0.2676, 0.1699, 0.6872], ["N", 0.7754, 0.6115, 0.9597], ["O", 0.4089, 0.1029, 0.9169], ["O", 0.6652, 0.1789, 0.6985], ["Ti", 0.5595, 0.289, 0.7792], ["N", 0.6867, 0.9876, 0.8628], ["O", 0.199, 0.4299, 0.8637], ["O", 0.3266, 0.8922, 0.7034], ["N", 0.3117, 0.669, 0.9576], ["O", 0.528, 0.6294, 0.8608], ["O", 0.0553, 0.3695, 0.6968], ["Al", 0.5633, 0.1462, 0.9366], ["N", 0.4899, 0.7675, 0.9029], ["O", 0.9765, 0.813, 0.8065], ["O", 0.535, 0.5006, 0.6498], ["O", 0.1488, 0.8104, 0.9603], ["O", 0.8343, 0.6978, 0.7558], ["O", 0.3512, 0.3018, 0.8609], ["O", 0.0484, 0.106, 0.8546], ["O", 0.6442, 0.4474, 0.9181], ["O", 0.689, 0.1722, 0.9104], ["O", 0.5496, 0.8381, 0.7026], ["O", 0.9983, 0.868, 0.9125], ["Ti", 0.1757, 0.5048, 0.6712], ["O", 0.1509, 0.9253, 0.7569], ["Ti", 0.6376, 0.6425, 0.673], ["O", 0.3339, 0.1763, 0.9633], ["Ti", 0.0717, 0.5181, 0.7291], ["N", 0.235, 0.0013, 0.8669], ["O", 0.6762, 0.3387, 0.6524], ["O", 0.3645, 0.8354, 0.8501], ["O", 0.6271, 0.7787, 0.6514], ["N", 0.8381, 0.6929, 0.6525], ["Ti", 0.8093, 0.539, 0.7321], ["Al", 0.8329, 0.7021, 0.8294], ["Al", 0.2527, 0.502, 0.9384], ["O", 0.2546, 0.6053, 0.7079], ["O", 0.7387, 0.3345, 0.799], ["O", 0.0212, 0.5175, 0.6522], ["O", 0.5478, 0.1498, 0.847], ["N", 0.374, 0.4705, 0.9135], ["N", 0.6633, 0.6372, 0.8078], ["Ti", 0.6108, 0.575, 0.936], ["O", 0.0705, 0.3891, 0.7533], ["N", 0.4427, 0.2435, 0.7032], ["Ti", 0.9926, 0.1708, 0.9375], ["O", 0.6785, 0.0395, 0.7463], ["Ti", 0.5715, 0.5039, 0.8362], ["Ti", 0.8894, 0.7196, 0.8906], ["Ti", 0.1581, 0.8393, 0.7192], ["O", 0.1021, 0.6033, 0.8578], ["N", 0.8892, 0.4469, 0.7091], ["O", 0.85, 0.1955, 0.6537], ["O", 0.9834, 0.516, 0.96]]}, "definitions": "The barrier for holes is the channel's valence edge less the insulator's, and that for electrons is the insulator's conduction edge less the channel's. By our own rule, the glass's valence edge passes over one filled level for every 20 anions, which in oxides usually puts it 0.2 to 0.7 eV under the highest, and with nitrogen can put it further. Its conduction edge passes over up to as many empty levels that are spread over fewer than ten atoms.", "run_times": ["r²SCAN and HSE06 on the channel's crystal (4 atoms): 11 s on 16 vCPUs (Intel Xeon).", "melt, quench and vibrations of the glass with PET-MAD, 6 runs (108 atoms): 963 to 1,600 s each on 4 vCPUs (AMD EPYC, Intel Xeon).", "r²SCAN relaxation of the glass in the DFT code, 6 runs (108 atoms): 218 to 569 s each on 16 vCPUs (Intel Xeon).", "levels of the glass in the DFT code, once with HSE06 and twice with dielectric-dependent PBE0, 6 runs (108 atoms): 482 to 728 s each on 16 vCPUs (Intel Xeon).", "melt and quench of the insulator on the channel with PET-MAD, 10 runs (292 atoms): 790 to 1,456 s each on 16 vCPUs (AMD EPYC, Intel Xeon).", "r²SCAN relaxation of the stack in the DFT code, 10 runs (382 atoms): 451 to 1,203 s each on 16 vCPUs (Intel Xeon)."]}